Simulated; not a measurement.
{"formula": "RhCuGa6", "space_group": "Cmmm", "property": "Bader charges", "method": {"name": "r²SCAN, with Bader's analysis of the density", "program": "our DFT code", "known_error": "In our tests on over 100 crystals, our DFT code's and VASP's mean charges of an element differed by 0.01 e in the median, and by about 0.3 e at most, in perchlorates, where our DFT code's match a calculation with all the electrons."}, "notes": ["Sites are numbered by element in the order of the structure's list, and are given only where an element's atoms differ by 0.05 e or more.", "A Bader charge is not an oxidation state: in a salt it's usually smaller, and in an alloy it also counts how the atoms share the space.", "Our own script averages the atoms' charges, and gives any maximum of the density on a bond between two like atoms of a non-metal or metalloid to those atoms.", "Electrons between the atoms, as in an electride, count as an atom's unless the density has a maximum there."], "values": {"mean_charges_e": {"Rh": -0.93, "Cu": -0.2, "Ga": 0.19}, "charges_of_unlike_sites_e": {"Ga1": 0.37, "Ga2": 0.1}, "mean_basin_volumes_Å3": {"Rh": 18.4, "Cu": 13.1, "Ga": 17.4}}, "structure": {"cell": {"a": 4.175, "b": 11.921, "c": 5.451}, "sites": [["Rh", "2a", 0, 0, 0], ["Cu", "2d", 0, 0, 0.5], ["Ga", "4l", 0, 0.5, 0.2518], ["Ga", "8n", 0, 0.1856, 0.249]], "relaxed_in": "r²SCAN", "starting_structure": "a calculated one from the Alexandria database"}, "ground_state": {"method": "r²SCAN", "program": "our DFT code", "energy_above_hull_meV_per_atom": 67, "magnetic_order": "none"}, "notes_on_the_results": {"notes": ["The remaining notes are on the crystal's structure and ground state.", "The crystal's relaxation began in space group C2/m with 8 atoms in the primitive cell, and ended within 0.03 Å of the higher symmetry of space group Cmmm."]}, "run_times": {"this_property": ["Our DFT code, r²SCAN single point with Bader charges (8 atoms, 756 k-points): 24 s on 16 vCPUs (AMD EPYC)."]}}